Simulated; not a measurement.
{"material": "amorphous Si₀.₇Ca₀.₃O₁.₇ on Si", "family": "amorphous insulators on silicon, germanium and other cubic channels", "design": {"channel": "Si", "host": "Si", "guest": "Ca", "share": 0.3, "nitrogen": 0}, "what": "one periodic stack of amorphous Si₀.₇Ca₀.₃O₁.₇ and Si(001), with two interfaces", "formula": "Ca14O96Si121", "method": "A stack is periodic, with two abrupt interfaces on Si(001), and has no native oxide, interlayer, hydrogen or fixed charge. The insulator has just enough extra anions to take the electrons of the faces' cut bonds. The insulator was melted and quenched between the faces by the learned potential PET-MAD, with every mass set to 25 u, under restraints that keep the channel whole, its back bonds free of anions, the anions apart and the film unpolarised. Then r²SCAN relaxed it for up to about eight steps at one k-point, with the channel's inner planes held, and lined up the two sides by the potentials at their atoms. The insulator's edges are medians over 6 cells of the glass alone, which PET-MAD quenched and r²SCAN relaxed. They are from PBE0 with 1/ε∞ of exact exchange, in one snapshot of PET-MAD's zero-point and 300 K vibrations. The channel's edges are HSE06's at r²SCAN's lattice, with the valence edge raised as spin–orbit coupling raises r²SCAN's. The code is our DFT code, but for the channel's lattice and spin–orbit shift and the glass's ε∞, which are VASP's.", "check_against_measurements": {"summary": "This method failed its check, against internal photoemission from one group on 12 channels and photoemission from seven groups on silicon. Between channels, a change in the insulator's conduction edge over the channel's valence edge was 0.68 eV off (root mean square), where 0.5 was allowed and predicting no change gives 0.70. A change of insulator was 0.69 eV off for electrons, against 0.64, and 0.87 for holes, against 0.92. Without silica, both were about twice as far off as predicting no change. Against internal photoemission, the conduction edges of insulators other than silica lay 0.5 eV too low on silicon, on average, and 0.5 eV too high on germanium. Barriers for holes were 0.7 eV too high on average, and Al₂O₃'s and HfO₂'s on silicon 0.9 to 2.3 eV too high. Nine of the alloy channels weren't compared, SiGe among them. The channel's gap, which the barrier for electrons subtracts, is unchecked, as are the density, the permittivity and the bonds.", "properties": {}}, "caveats": ["The potential feels no long-range field, and it sets where the ions near the interface end up, and so the interface's dipole. Melting eight pairs again in r²SCAN moved their mean barriers by up to 0.7 eV, and the standard errors leave that out.", "A stack has a gap if r²SCAN gives it over 0.3 eV at its one k-point. The others are averaged in, and the mean is unsound if they are the majority.", "By our own rule, a cell is partly crystallised if its cations' strongest Bragg peak is over half a perfect crystal's. Glassy ones have 0.15 to 0.4 of it, and some lie between.", "The hybrid's gaps of these glasses can miss those of real films by about 2 eV either way. Silica's is 9.9 eV against a measured 8.9 (Afanas'ev and Stesmans, 2000)."], "against_photoemission": "This very pair wasn't compared. In the check's SiO₂ on Si, the insulator's conduction edge over the channel's valence edge is 0.11 eV below the median of 3 series of measurements (whose values span 0.2 eV), and the barrier for holes is 1.13 eV above the median of 5 series of measurements (whose values span 0.5 eV). This design may miss by another amount.", "this_stack": {"electron_barrier_ev": 3.172, "hole_barrier_ev": 3.934, "r2scan_gap_at_one_k_point_ev": 0.339}, "mean_of_all_stacks": {"electron_barrier_ev": 2.419, "hole_barrier_ev": 4.687, "percent_with_a_gap": 100.0}, "partly_crystallised": false, "strongest_bragg_peak_of_the_cations": 0.14, "mean_atom_of_the_channel_faces": {"bonds_to_insulator_anions": 1.938, "bonds_to_insulator_cations": 0.0, "bonds_along_the_face": 0.0, "share_with_under_four_bonds": 0.062}, "largest_force_left_ev_angstrom": 0.053, "quench_ps": 13.8, "structure_from_learned_potential": {"lattice_angstrom": [[10.88, 0.0, 0.0], [0.0, 10.88, 0.0], [0.0, 0.0, 32.847]], "sites_fractional": [["Si", 0.984, 0.975, 0.4164], ["Si", 0.2802, 0.2706, 0.42], ["Si", 0.0194, 0.5256, 0.4145], ["Si", 0.231, 0.731, 0.4226], ["Si", 0.5234, 0.0164, 0.4194], ["Si", 0.7248, 0.2324, 0.4091], ["Si", 0.4891, 0.4753, 0.4062], ["Si", 0.7741, 0.7687, 0.4123], ["Si", 0.1285, 0.3729, 0.3772], ["Si", 0.375, 0.1189, 0.3766], ["Si", 0.1275, 0.8689, 0.375], ["Si", 0.3709, 0.6291, 0.375], ["Si", 0.6234, 0.3673, 0.365], ["Si", 0.8788, 0.121, 0.3741], ["Si", 0.6257, 0.8777, 0.3735], ["Si", 0.8796, 0.6265, 0.371], ["Si", 0.0021, 0.251, 0.3335], ["Si", 0.2492, 0.9979, 0.3336], ["Si", 0.0038, 0.7519, 0.3306], ["Si", 0.2489, 0.5001, 0.3328], ["Si", 0.4914, 0.2409, 0.3297], ["Si", 0.7515, 0.0007, 0.3314], ["Si", 0.4988, 0.7508, 0.3329], ["Si", 0.7527, 0.5012, 0.3303], ["Si", 0.125, 0.125, 0.2898], ["Si", 0.375, 0.375, 0.2898], ["Si", 0.125, 0.625, 0.2898], ["Si", 0.375, 0.875, 0.2898], ["Si", 0.625, 0.125, 0.2898], ["Si", 0.875, 0.375, 0.2898], ["Si", 0.625, 0.625, 0.2898], ["Si", 0.875, 0.875, 0.2898], ["Si", 0.0, 0.0, 0.2484], ["Si", 0.25, 0.25, 0.2484], ["Si", 0.0, 0.5, 0.2484], ["Si", 0.25, 0.75, 0.2484], ["Si", 0.5, 0.0, 0.2484], ["Si", 0.75, 0.25, 0.2484], ["Si", 0.5, 0.5, 0.2484], ["Si", 0.75, 0.75, 0.2484], ["Si", 0.125, 0.375, 0.207], ["Si", 0.375, 0.125, 0.207], ["Si", 0.125, 0.875, 0.207], ["Si", 0.375, 0.625, 0.207], ["Si", 0.625, 0.375, 0.207], ["Si", 0.875, 0.125, 0.207], ["Si", 0.625, 0.875, 0.207], ["Si", 0.875, 0.625, 0.207], ["Si", 0.0, 0.25, 0.1656], ["Si", 0.25, 0.0, 0.1656], ["Si", 0.0, 0.75, 0.1656], ["Si", 0.25, 0.5, 0.1656], ["Si", 0.5, 0.25, 0.1656], ["Si", 0.75, 0.0, 0.1656], ["Si", 0.5, 0.75, 0.1656], ["Si", 0.75, 0.5, 0.1656], ["Si", 0.125, 0.125, 0.1242], ["Si", 0.375, 0.375, 0.1242], ["Si", 0.125, 0.625, 0.1242], ["Si", 0.375, 0.875, 0.1242], ["Si", 0.625, 0.125, 0.1242], ["Si", 0.875, 0.375, 0.1242], ["Si", 0.625, 0.625, 0.1242], ["Si", 0.875, 0.875, 0.1242], ["Si", 0.993, 0.0093, 0.0838], ["Si", 0.2514, 0.2491, 0.0812], ["Si", 0.007, 0.4972, 0.0838], ["Si", 0.2521, 0.744, 0.086], ["Si", 0.5037, 0.0011, 0.079], ["Si", 0.7456, 0.2506, 0.0795], ["Si", 0.5013, 0.5018, 0.0814], ["Si", 0.7443, 0.7519, 0.0812], ["Si", 0.1313, 0.3798, 0.0392], ["Si", 0.3772, 0.1298, 0.0372], ["Si", 0.1309, 0.8808, 0.0517], ["Si", 0.3653, 0.6208, 0.0414], ["Si", 0.6264, 0.3851, 0.0365], ["Si", 0.8697, 0.1228, 0.0365], ["Si", 0.6226, 0.8712, 0.0334], ["Si", 0.8819, 0.6245, 0.0456], ["Si", 0.9822, 0.2755, 0.0017], ["Si", 0.2575, 0.9751, 0.0049], ["Si", 0.9976, 0.7725, 0.0117], ["Si", 0.2717, 0.4837, 0.9927], ["Si", 0.4816, 0.2788, 0.9952], ["Si", 0.7836, 0.964, 0.991], ["Si", 0.455, 0.7652, 0.9993], ["Si", 0.7885, 0.4911, 0.9995], ["O", 0.331, 0.0181, 0.5354], ["Si", 0.2658, 0.3255, 0.5101], ["Si", 0.4621, 0.4594, 0.624], ["Si", 0.384, 0.2435, 0.7657], ["O", 0.7878, 0.8712, 0.714], ["O", 0.3126, 0.9758, 0.8862], ["O", 0.3969, 0.7533, 0.8822], ["O", 0.853, 0.6436, 0.7212], ["Si", 0.4924, 0.6869, 0.7502], ["Si", 0.8358, 0.4076, 0.4784], ["O", 0.7367, 0.5047, 0.4992], ["O", 0.485, 0.1277, 0.5954], ["O", 0.0986, 0.1322, 0.7965], ["O", 0.5365, 0.6749, 0.502], ["O", 0.0831, 0.7216, 0.9756], ["Ca", 0.39, 0.1172, 0.6653], ["O", 0.233, 0.782, 0.6615], ["O", 0.4688, 0.775, 0.6415], ["O", 0.2189, 0.5469, 0.9502], ["O", 0.7177, 0.2167, 0.5717], ["O", 0.1078, 0.3849, 0.6696], ["O", 0.5571, 0.2147, 0.9573], ["O", 0.8543, 0.0427, 0.6607], ["O", 0.5087, 0.3152, 0.7843], ["Si", 0.347, 0.1199, 0.5705], ["O", 0.3296, 0.4505, 0.5004], ["Si", 0.3222, 0.125, 0.8876], ["O", 0.8009, 0.2197, 0.7982], ["O", 0.7082, 0.006, 0.7882], ["Ca", 0.3101, 0.4458, 0.6964], ["O", 0.5052, 0.486, 0.6701], ["O", 0.583, 0.6157, 0.8897], ["Ca", 0.9179, 0.1417, 0.8577], ["O", 0.0005, 0.6108, 0.7834], ["Si", 0.7756, 0.164, 0.6771], ["O", 0.0272, 0.1336, 0.5486], ["Ca", 0.3353, 0.9273, 0.77], ["O", 0.7022, 0.1797, 0.8844], ["O", 0.2558, 0.1031, 0.6095], ["O", 0.8927, 0.8624, 0.9931], ["O", 0.7763, 0.7759, 0.788], ["O", 0.1218, 0.6312, 0.5556], ["O", 0.0462, 0.3288, 0.833], ["O", 0.5782, 0.5198, 0.4419], ["O", 0.8901, 0.3272, 0.5149], ["O", 0.7052, 0.9062, 0.8598], ["Si", 0.851, 0.608, 0.916], ["Si", 0.7701, 0.7024, 0.6049], ["O", 0.3224, 0.4138, 0.6273], ["O", 0.0514, 0.0205, 0.4555], ["O", 0.5867, 0.3821, 0.9025], ["Si", 0.7268, 0.8692, 0.9076], ["O", 0.6359, 0.4642, 0.8281], ["O", 0.3571, 0.8748, 0.9865], ["O", 0.3357, 0.2503, 0.5462], ["O", 0.2557, 0.1978, 0.8515], ["Ca", 0.1313, 0.4607, 0.6038], ["O", 0.8005, 0.8148, 0.6367], ["Ca", 0.8805, 0.4234, 0.8047], ["O", 0.6532, 0.1845, 0.6495], ["O", 0.7202, 0.1477, 0.7226], ["O", 0.4678, 0.1675, 0.8847], ["O", 0.7969, 0.5148, 0.8806], ["Si", 0.1237, 0.119, 0.9384], ["Si", 0.3737, 0.8026, 0.6783], ["O", 0.7697, 0.3159, 0.447], ["Si", 0.4946, 0.7256, 0.595], ["Si", 0.0937, 0.7412, 0.6683], ["Ca", 0.4526, 0.8753, 0.5036], ["Ca", 0.0559, 0.0476, 0.6099], ["Ca", 0.5838, 0.1444, 0.8242], ["O", 0.875, 0.8725, 0.4252], ["O", 0.072, 0.197, 0.7185], ["O", 0.1744, 0.7568, 0.9028], ["Ca", 0.7731, 0.4161, 0.5739], ["O", 0.4072, 0.7872, 0.5624], ["O", 0.8826, 0.6983, 0.5715], ["O", 0.7276, 0.7042, 0.4538], ["O", 0.1526, 0.0115, 0.9719], ["O", 0.775, 0.569, 0.9569], ["O", 0.1264, 0.3478, 0.528], ["Ca", 0.3161, 0.6312, 0.5248], ["O", 0.4103, 0.1099, 0.7842], ["O", 0.4671, 0.5772, 0.593], ["O", 0.2837, 0.7795, 0.4652], ["O", 0.7672, 0.9745, 0.9407], ["O", 0.0065, 0.8637, 0.6738], ["O", 0.3788, 0.3824, 0.9806], ["Ca", 0.0549, 0.8144, 0.7981], ["Si", 0.7584, 0.7478, 0.7397], ["Si", 0.9843, 0.5817, 0.7368], ["O", 0.0874, 0.645, 0.7069], ["O", 0.7061, 0.4427, 0.7547], ["O", 0.3907, 0.3712, 0.4195], ["Si", 0.1629, 0.2532, 0.8176], ["O", 0.7575, 0.5687, 0.6251], ["O", 0.2309, 0.8347, 0.8277], ["Si", 0.5852, 0.4439, 0.7815], ["O", 0.9173, 0.0517, 0.7502], ["O", 0.2586, 0.3128, 0.7837], ["O", 0.054, 0.0746, 0.8995], ["O", 0.8797, 0.3773, 0.9873], ["Si", 0.6377, 0.6054, 0.4773], ["O", 0.6277, 0.1292, 0.4248], ["O", 0.9986, 0.5907, 0.916], ["O", 0.9707, 0.4307, 0.7319], ["O", 0.8199, 0.7518, 0.9072], ["O", 0.6408, 0.7459, 0.5845], ["O", 0.0601, 0.869, 0.5745], ["O", 0.0477, 0.6704, 0.6279], ["O", 0.1231, 0.6251, 0.4294], ["O", 0.1357, 0.9551, 0.7461], ["Si", 0.7795, 0.9015, 0.8165], ["Si", 0.0031, 0.2785, 0.5453], ["Si", 0.5876, 0.2324, 0.9089], ["O", 0.9433, 0.4803, 0.4544], ["Si", 0.8596, 0.8953, 0.6718], ["O", 0.0466, 0.2286, 0.9604], ["Si", 0.5043, 0.7188, 0.9126], ["O", 0.8741, 0.2791, 0.6778], ["O", 0.3871, 0.6943, 0.7138], ["O", 0.5906, 0.8357, 0.9227], ["Si", 0.0107, 0.321, 0.6981], ["Si", 0.0639, 0.0813, 0.7516], ["O", 0.4672, 0.6774, 0.9585], ["O", 0.5601, 0.3606, 0.6037], ["O", 0.2637, 0.1729, 0.9299], ["O", 0.3759, 0.2564, 0.717], ["Ca", 0.1294, 0.9804, 0.516], ["Si", 0.0324, 0.7238, 0.579], ["O", 0.4828, 0.5444, 0.7666], ["Si", 0.6065, 0.2164, 0.6015], ["Si", 0.7911, 0.1137, 0.7649], ["Ca", 0.6987, 0.5032, 0.6883], ["O", 0.6281, 0.6905, 0.7261], ["O", 0.4839, 0.7935, 0.7815], ["O", 0.389, 0.9363, 0.6971], ["O", 0.9164, 0.9392, 0.8265], ["Si", 0.2739, 0.8339, 0.8739], ["O", 0.9682, 0.3442, 0.5876], ["Si", 0.1235, 0.6545, 0.9343], ["Si", 0.6468, 0.4907, 0.8761], ["O", 0.2503, 0.2399, 0.4673]]}, "structure_after_r2scan": {"lattice_angstrom": [[10.88, 0.0, 0.0], [0.0, 10.88, 0.0], [0.0, 0.0, 32.847]], "sites_fractional": [["Si", 0.9821, 0.9758, 0.4162], ["Si", 0.2814, 0.2699, 0.4196], ["Si", 0.0205, 0.5279, 0.4153], ["Si", 0.2312, 0.7331, 0.4235], ["Si", 0.5235, 0.017, 0.4239], ["Si", 0.7239, 0.2327, 0.4104], ["Si", 0.4899, 0.4746, 0.4074], ["Si", 0.7721, 0.7709, 0.4128], ["Si", 0.1283, 0.3738, 0.3773], ["Si", 0.3791, 0.1157, 0.377], ["Si", 0.129, 0.8702, 0.3747], ["Si", 0.372, 0.6303, 0.3754], ["Si", 0.6245, 0.3677, 0.3652], ["Si", 0.8769, 0.1226, 0.3735], ["Si", 0.6215, 0.8817, 0.3742], ["Si", 0.8783, 0.6268, 0.3715], ["Si", 0.0021, 0.2516, 0.3335], ["Si", 0.2506, 0.9993, 0.3336], ["Si", 0.0037, 0.7517, 0.3315], ["Si", 0.2493, 0.5008, 0.3336], ["Si", 0.4915, 0.2408, 0.3306], ["Si", 0.7501, 0.9994, 0.332], ["Si", 0.5001, 0.7517, 0.3331], ["Si", 0.7529, 0.5014, 0.3305], ["Si", 0.125, 0.125, 0.2898], ["Si", 0.375, 0.375, 0.2898], ["Si", 0.125, 0.625, 0.2898], ["Si", 0.375, 0.875, 0.2898], ["Si", 0.625, 0.125, 0.2898], ["Si", 0.875, 0.375, 0.2898], ["Si", 0.625, 0.625, 0.2898], ["Si", 0.875, 0.875, 0.2898], ["Si", 0.0, 0.0, 0.2484], ["Si", 0.25, 0.25, 0.2484], ["Si", 0.0, 0.5, 0.2484], ["Si", 0.25, 0.75, 0.2484], ["Si", 0.5, 0.0, 0.2484], ["Si", 0.75, 0.25, 0.2484], ["Si", 0.5, 0.5, 0.2484], ["Si", 0.75, 0.75, 0.2484], ["Si", 0.125, 0.375, 0.207], ["Si", 0.375, 0.125, 0.207], ["Si", 0.125, 0.875, 0.207], ["Si", 0.375, 0.625, 0.207], ["Si", 0.625, 0.375, 0.207], ["Si", 0.875, 0.125, 0.207], ["Si", 0.625, 0.875, 0.207], ["Si", 0.875, 0.625, 0.207], ["Si", 0.0, 0.25, 0.1656], ["Si", 0.25, 0.0, 0.1656], ["Si", 0.0, 0.75, 0.1656], ["Si", 0.25, 0.5, 0.1656], ["Si", 0.5, 0.25, 0.1656], ["Si", 0.75, 0.0, 0.1656], ["Si", 0.5, 0.75, 0.1656], ["Si", 0.75, 0.5, 0.1656], ["Si", 0.125, 0.125, 0.1242], ["Si", 0.375, 0.375, 0.1242], ["Si", 0.125, 0.625, 0.1242], ["Si", 0.375, 0.875, 0.1242], ["Si", 0.625, 0.125, 0.1242], ["Si", 0.875, 0.375, 0.1242], ["Si", 0.625, 0.625, 0.1242], ["Si", 0.875, 0.875, 0.1242], ["Si", 0.9917, 0.0098, 0.0842], ["Si", 0.2506, 0.2499, 0.0815], ["Si", 0.0057, 0.4982, 0.0842], ["Si", 0.2512, 0.7446, 0.0862], ["Si", 0.5024, 0.0015, 0.0792], ["Si", 0.745, 0.2506, 0.0798], ["Si", 0.5, 0.502, 0.0816], ["Si", 0.7438, 0.7524, 0.0815], ["Si", 0.1286, 0.3798, 0.0399], ["Si", 0.375, 0.1299, 0.0374], ["Si", 0.1282, 0.8806, 0.0524], ["Si", 0.3634, 0.6207, 0.0416], ["Si", 0.6239, 0.384, 0.0369], ["Si", 0.8676, 0.1219, 0.0365], ["Si", 0.6205, 0.8706, 0.0336], ["Si", 0.8805, 0.6248, 0.0459], ["Si", 0.9798, 0.2751, 0.0028], ["Si", 0.2543, 0.9755, 0.0058], ["Si", 0.9963, 0.7724, 0.0121], ["Si", 0.2674, 0.4838, 0.9939], ["Si", 0.478, 0.2794, 0.9957], ["Si", 0.7813, 0.9619, 0.9919], ["Si", 0.4525, 0.7659, 0.9997], ["Si", 0.7856, 0.4897, 0.0011], ["O", 0.3311, 0.0142, 0.5353], ["Si", 0.2665, 0.3232, 0.5096], ["Si", 0.4613, 0.454, 0.6231], ["Si", 0.3795, 0.2425, 0.7659], ["O", 0.7892, 0.8661, 0.7136], ["O", 0.3023, 0.9736, 0.8859], ["O", 0.389, 0.7521, 0.8821], ["O", 0.8492, 0.6375, 0.7208], ["Si", 0.4897, 0.6853, 0.7498], ["Si", 0.8388, 0.4089, 0.4786], ["O", 0.7393, 0.5048, 0.4998], ["O", 0.4802, 0.1249, 0.5959], ["O", 0.0938, 0.1307, 0.7953], ["O", 0.5383, 0.6739, 0.5033], ["O", 0.0841, 0.7252, 0.976], ["Ca", 0.3806, 0.1184, 0.6643], ["O", 0.2323, 0.7772, 0.6605], ["O", 0.47, 0.77, 0.6417], ["O", 0.2128, 0.5453, 0.9513], ["O", 0.7133, 0.2082, 0.5702], ["O", 0.106, 0.3817, 0.6683], ["O", 0.55, 0.2174, 0.9566], ["O", 0.849, 0.0367, 0.6597], ["O", 0.503, 0.3141, 0.7855], ["Si", 0.3445, 0.1179, 0.5696], ["O", 0.3272, 0.4501, 0.5002], ["Si", 0.3138, 0.1227, 0.887], ["O", 0.7949, 0.2154, 0.7975], ["O", 0.7053, 0.0014, 0.7871], ["Ca", 0.3071, 0.4427, 0.6951], ["O", 0.5031, 0.4824, 0.6692], ["O", 0.576, 0.6158, 0.8894], ["Ca", 0.9136, 0.1377, 0.8576], ["O", 0.9979, 0.6052, 0.7822], ["Si", 0.7727, 0.1593, 0.676], ["O", 0.0283, 0.1248, 0.5447], ["Ca", 0.3327, 0.9242, 0.7689], ["O", 0.6937, 0.1777, 0.8841], ["O", 0.25, 0.1038, 0.6079], ["O", 0.8913, 0.8612, 0.993], ["O", 0.773, 0.7712, 0.7876], ["O", 0.1222, 0.6229, 0.5552], ["O", 0.039, 0.3266, 0.832], ["O", 0.5776, 0.5183, 0.4435], ["O", 0.8925, 0.3273, 0.5152], ["O", 0.7061, 0.9066, 0.8594], ["Si", 0.843, 0.6065, 0.9175], ["Si", 0.7708, 0.6942, 0.6042], ["O", 0.323, 0.4038, 0.6267], ["O", 0.0512, 0.0221, 0.455], ["O", 0.577, 0.381, 0.9002], ["Si", 0.7217, 0.8696, 0.9076], ["O", 0.6338, 0.469, 0.827], ["O", 0.3544, 0.8757, 0.9875], ["O", 0.3395, 0.2479, 0.545], ["O", 0.2461, 0.196, 0.8514], ["Ca", 0.1327, 0.4494, 0.6017], ["O", 0.8001, 0.8049, 0.6367], ["Ca", 0.8745, 0.4193, 0.8026], ["O", 0.6517, 0.1831, 0.6484], ["O", 0.7161, 0.1431, 0.7214], ["O", 0.4597, 0.1646, 0.8841], ["O", 0.7893, 0.5133, 0.8821], ["Si", 0.1183, 0.1182, 0.9392], ["Si", 0.3722, 0.8008, 0.6773], ["O", 0.7738, 0.3168, 0.4473], ["Si", 0.494, 0.7212, 0.595], ["Si", 0.0925, 0.7378, 0.6669], ["Ca", 0.4576, 0.8746, 0.505], ["Ca", 0.0514, 0.0436, 0.6063], ["Ca", 0.5789, 0.1384, 0.8238], ["O", 0.8742, 0.8736, 0.4256], ["O", 0.0714, 0.194, 0.7174], ["O", 0.167, 0.7528, 0.9022], ["Ca", 0.7757, 0.4056, 0.5735], ["O", 0.4059, 0.7855, 0.5633], ["O", 0.8826, 0.6919, 0.5706], ["O", 0.7275, 0.7046, 0.4543], ["O", 0.1493, 0.0118, 0.9729], ["O", 0.7678, 0.5677, 0.9585], ["O", 0.1286, 0.3429, 0.5293], ["Ca", 0.3165, 0.6307, 0.5244], ["O", 0.4043, 0.1083, 0.7843], ["O", 0.4622, 0.5736, 0.593], ["O", 0.2803, 0.7823, 0.4667], ["O", 0.7615, 0.9729, 0.9416], ["O", 0.006, 0.861, 0.6725], ["O", 0.3746, 0.3828, 0.9815], ["Ca", 0.0517, 0.8102, 0.796], ["Si", 0.7563, 0.7434, 0.7391], ["Si", 0.9818, 0.577, 0.7355], ["O", 0.0839, 0.6429, 0.7059], ["O", 0.7004, 0.4381, 0.7538], ["O", 0.3919, 0.3706, 0.4206], ["Si", 0.1564, 0.2517, 0.8167], ["O", 0.7594, 0.56, 0.6242], ["O", 0.2252, 0.832, 0.8268], ["Si", 0.5803, 0.4422, 0.781], ["O", 0.9142, 0.0506, 0.749], ["O", 0.2539, 0.3115, 0.7836], ["O", 0.045, 0.0728, 0.9011], ["O", 0.8777, 0.3773, 0.9883], ["Si", 0.6395, 0.6052, 0.4781], ["O", 0.6276, 0.1317, 0.4273], ["O", 0.9907, 0.5896, 0.9184], ["O", 0.9686, 0.426, 0.7304], ["O", 0.8115, 0.7498, 0.9083], ["O", 0.6405, 0.7379, 0.5847], ["O", 0.0607, 0.8617, 0.573], ["O", 0.0467, 0.6657, 0.6269], ["O", 0.1228, 0.6284, 0.4301], ["O", 0.1326, 0.9528, 0.7454], ["Si", 0.7774, 0.8982, 0.8156], ["Si", 0.0049, 0.2698, 0.5441], ["Si", 0.5784, 0.2318, 0.9079], ["O", 0.9481, 0.4815, 0.4558], ["Si", 0.8584, 0.8898, 0.6708], ["O", 0.0449, 0.2294, 0.9616], ["Si", 0.4984, 0.7205, 0.9121], ["O", 0.8727, 0.2731, 0.6771], ["O", 0.3842, 0.6948, 0.7137], ["O", 0.583, 0.8395, 0.9205], ["Si", 0.0089, 0.3167, 0.6965], ["Si", 0.0605, 0.0791, 0.7505], ["O", 0.4645, 0.6805, 0.9584], ["O", 0.5606, 0.3574, 0.6026], ["O", 0.2575, 0.1712, 0.9295], ["O", 0.3732, 0.2559, 0.7172], ["Ca", 0.1344, 0.9695, 0.5131], ["Si", 0.0326, 0.717, 0.5778], ["O", 0.4782, 0.5429, 0.7661], ["Si", 0.6034, 0.2119, 0.6005], ["Si", 0.787, 0.1101, 0.7637], ["Ca", 0.6961, 0.4988, 0.6874], ["O", 0.6251, 0.6879, 0.7258], ["O", 0.4814, 0.7913, 0.7815], ["O", 0.3854, 0.9356, 0.6957], ["O", 0.9149, 0.9358, 0.8249], ["Si", 0.2657, 0.8312, 0.8733], ["O", 0.9698, 0.3265, 0.588], ["Si", 0.1181, 0.6531, 0.935], ["Si", 0.64, 0.4914, 0.8754], ["O", 0.2488, 0.2391, 0.467]]}, "definitions": "The barrier for holes is the channel's valence edge less the insulator's, and that for electrons is the insulator's conduction edge less the channel's. By our own rule, the glass's valence edge passes over one filled level for every 20 anions, which in oxides usually puts it 0.2 to 0.7 eV under the highest, and with nitrogen can put it further. Its conduction edge passes over up to as many empty levels that are spread over fewer than ten atoms.", "run_times": ["r²SCAN and HSE06 on the channel's crystal in our DFT code (8 atoms): 26 s on 16 vCPUs (Intel Xeon).", "melt, quench and vibrations of the glass with PET-MAD, 6 runs (116 atoms): 2,373 to 3,043 s each on 4 vCPUs (AMD EPYC).", "r²SCAN relaxation of the glass in our DFT code, 6 runs (116 atoms): 282 to 1,093 s each on 16 vCPUs (AMD EPYC, Intel Xeon).", "levels of the glass in our DFT code, once with HSE06 and twice with dielectric-dependent PBE0, 6 runs (116 atoms): 269 to 482 s each on 16 vCPUs (AMD EPYC, Intel Xeon).", "melt and quench of the insulator on the channel with PET-MAD, 10 runs (231 atoms): 1,074 to 1,329 s each on 16 vCPUs (AMD EPYC).", "r²SCAN relaxation of the stack in our DFT code, 10 runs (231 atoms): 132 to 543 s each on 16 vCPUs (AMD EPYC, Intel Xeon)."]}